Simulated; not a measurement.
{"material": "amorphous Y₀.₇Nb₀.₃O₁.₈ on In₂AsP", "family": "amorphous insulators on silicon, germanium and other cubic channels", "design": {"channel": "In2AsP", "host": "Y", "guest": "Nb", "share": 0.3, "nitrogen": 0}, "what": "one periodic stack of amorphous Y₀.₇Nb₀.₃O₁.₈ and In₂AsP(001), with two interfaces", "formula": "In48Nb15Y35As20O102P20", "method": "A stack is periodic, with two abrupt interfaces on In₂AsP(001), and has no native oxide, interlayer, hydrogen or fixed charge. Both of the channel's faces end in In. The insulator has just enough extra anions to take the electrons of the faces' cut bonds. The channel is an unstrained, ordered cell of eight atoms, and not a random alloy. The insulator was melted and quenched between the faces by the learned potential PET-MAD, with every mass set to 25 u, under restraints that keep the channel whole, its back bonds free of anions, the anions apart and the film unpolarised. Then r²SCAN relaxed it for up to about eight steps at one k-point, with the channel's inner planes held, and lined up the two sides by the potentials at their atoms. The insulator's edges are medians over 6 cells of the glass alone, which PET-MAD quenched and r²SCAN relaxed. They are from PBE0 with 1/ε∞ of exact exchange, in one snapshot of PET-MAD's zero-point and 300 K vibrations. The channel's edges are HSE06's at r²SCAN's lattice, with the valence edge raised as spin–orbit coupling raises r²SCAN's. The code is our DFT code, but for the channel's lattice and spin–orbit shift and the glass's ε∞, which are VASP's.", "check_against_measurements": {"summary": "This method failed its check, against internal photoemission from one group on 12 channels and photoemission from seven groups on silicon. Between channels, a change in the insulator's conduction edge over the channel's valence edge was 0.68 eV off (root mean square), where 0.5 was allowed and predicting no change gives 0.70. A change of insulator was 0.69 eV off for electrons, against 0.64, and 0.87 for holes, against 0.92. Without silica, both were about twice as far off as predicting no change. Against internal photoemission, the conduction edges of insulators other than silica lay 0.5 eV too low on silicon, on average, and 0.5 eV too high on germanium. Barriers for holes were 0.7 eV too high on average, and Al₂O₃'s and HfO₂'s on silicon 0.9 to 2.3 eV too high. Nine of the alloy channels weren't compared, SiGe among them. The channel's gap, which the barrier for electrons subtracts, is unchecked, as are the density, the permittivity and the bonds.", "properties": {}}, "caveats": ["The potential feels no long-range field, and it sets where the ions near the interface end up, and so the interface's dipole. Melting eight pairs again in r²SCAN moved their mean barriers by up to 0.7 eV, and the standard errors leave that out.", "A stack has a gap if r²SCAN gives it over 0.3 eV at its one k-point. The others are averaged in, and the mean is unsound if they are the majority.", "By our own rule, a cell is partly crystallised if its cations' strongest Bragg peak is over half a perfect crystal's. Glassy ones have 0.15 to 0.4 of it, and some lie between.", "The hybrid's gaps of these glasses can miss those of real films by about 2 eV either way. Silica's is 9.9 eV against a measured 8.9 (Afanas'ev and Stesmans, 2000)."], "this_stack": {"electron_barrier_ev": 2.856, "hole_barrier_ev": 1.821, "r2scan_gap_at_one_k_point_ev": 1.525}, "mean_of_all_stacks": {"electron_barrier_ev": 2.552, "hole_barrier_ev": 2.122, "percent_with_a_gap": 100.0}, "partly_crystallised": false, "strongest_bragg_peak_of_the_cations": 0.301, "mean_atom_of_the_channel_faces": {"bonds_to_insulator_anions": 2.188, "bonds_to_insulator_cations": 0.125, "bonds_along_the_face": 0.0, "share_with_under_four_bonds": 0.0}, "largest_force_left_ev_angstrom": 0.613, "quench_ps": 14.1, "structure_from_learned_potential": {"lattice_angstrom": [[12.012, 0.0, 0.0], [0.0, 12.012, 0.0], [0.0, 0.0, 32.451]], "sites_fractional": [["In", 0.0333, 0.0377, 0.4647], ["In", 0.2379, 0.2668, 0.4574], ["In", 0.9768, 0.4947, 0.4654], ["In", 0.2669, 0.7976, 0.4641], ["In", 0.4926, 0.0213, 0.467], ["In", 0.7546, 0.2705, 0.4671], ["In", 0.4675, 0.461, 0.4504], ["In", 0.7471, 0.7759, 0.4737], ["P", 0.1096, 0.3877, 0.4153], ["As", 0.373, 0.1364, 0.4154], ["P", 0.127, 0.8922, 0.4169], ["As", 0.3698, 0.637, 0.4198], ["P", 0.6296, 0.3737, 0.4118], ["As", 0.8778, 0.1347, 0.4199], ["P", 0.6206, 0.8859, 0.4241], ["As", 0.8712, 0.6457, 0.422], ["In", 0.0032, 0.2506, 0.3693], ["In", 0.2508, 0.0063, 0.3691], ["In", 0.0079, 0.7556, 0.3719], ["In", 0.2444, 0.5065, 0.3708], ["In", 0.5077, 0.2499, 0.3681], ["In", 0.7478, 0.0031, 0.3731], ["In", 0.5079, 0.7527, 0.3723], ["In", 0.7504, 0.5091, 0.371], ["P", 0.125, 0.125, 0.3239], ["As", 0.375, 0.375, 0.3239], ["P", 0.125, 0.625, 0.3239], ["As", 0.375, 0.875, 0.3239], ["P", 0.625, 0.125, 0.3239], ["As", 0.875, 0.375, 0.3239], ["P", 0.625, 0.625, 0.3239], ["As", 0.875, 0.875, 0.3239], ["In", 0.004, 0.0, 0.2776], ["In", 0.246, 0.25, 0.2776], ["In", 0.004, 0.5, 0.2776], ["In", 0.246, 0.75, 0.2776], ["In", 0.504, 0.0, 0.2776], ["In", 0.746, 0.25, 0.2776], ["In", 0.504, 0.5, 0.2776], ["In", 0.746, 0.75, 0.2776], ["P", 0.125, 0.375, 0.2313], ["As", 0.375, 0.125, 0.2313], ["P", 0.125, 0.875, 0.2313], ["As", 0.375, 0.625, 0.2313], ["P", 0.625, 0.375, 0.2313], ["As", 0.875, 0.125, 0.2313], ["P", 0.625, 0.875, 0.2313], ["As", 0.875, 0.625, 0.2313], ["In", 0.004, 0.25, 0.1851], ["In", 0.246, 0.0, 0.1851], ["In", 0.004, 0.75, 0.1851], ["In", 0.246, 0.5, 0.1851], ["In", 0.504, 0.25, 0.1851], ["In", 0.746, 0.0, 0.1851], ["In", 0.504, 0.75, 0.1851], ["In", 0.746, 0.5, 0.1851], ["P", 0.125, 0.125, 0.1388], ["As", 0.375, 0.375, 0.1388], ["P", 0.125, 0.625, 0.1388], ["As", 0.375, 0.875, 0.1388], ["P", 0.625, 0.125, 0.1388], ["As", 0.875, 0.375, 0.1388], ["P", 0.625, 0.625, 0.1388], ["As", 0.875, 0.875, 0.1388], ["In", 0.009, 0.9933, 0.0936], ["In", 0.2489, 0.2487, 0.0913], ["In", 0.0028, 0.4994, 0.0921], ["In", 0.248, 0.7457, 0.0922], ["In", 0.5026, 0.0022, 0.0909], ["In", 0.7495, 0.2458, 0.0915], ["In", 0.5148, 0.4901, 0.0905], ["In", 0.7532, 0.7401, 0.0902], ["P", 0.112, 0.36, 0.0478], ["As", 0.3828, 0.1336, 0.0396], ["P", 0.1191, 0.8646, 0.0452], ["As", 0.3688, 0.6053, 0.0476], ["P", 0.6444, 0.3725, 0.0399], ["As", 0.8774, 0.1102, 0.0477], ["P", 0.6192, 0.8612, 0.0456], ["As", 0.8796, 0.6138, 0.0387], ["In", 0.9912, 0.2352, 0.9964], ["In", 0.254, 0.9834, 0.0042], ["In", 0.0242, 0.7271, 0.993], ["In", 0.2198, 0.4951, 0.0044], ["In", 0.5369, 0.243, 0.9917], ["In", 0.7407, 0.9863, 0.003], ["In", 0.4747, 0.7498, 0.0042], ["In", 0.7977, 0.4529, 0.9868], ["O", 0.9714, 0.0221, 0.6775], ["O", 0.1337, 0.1464, 0.786], ["O", 0.7411, 0.9662, 0.7791], ["O", 0.3638, 0.7044, 0.6429], ["Nb", 0.1951, 0.6129, 0.5473], ["Nb", 0.5863, 0.5941, 0.9248], ["Nb", 0.3945, 0.949, 0.5585], ["Y", 0.2435, 0.4453, 0.7453], ["O", 0.799, 0.8717, 0.526], ["O", 0.2809, 0.5449, 0.8767], ["O", 0.9994, 0.368, 0.6221], ["O", 0.3081, 0.0759, 0.856], ["O", 0.3215, 0.7919, 0.8578], ["O", 0.3965, 0.4803, 0.7922], ["O", 0.326, 0.3368, 0.6842], ["Nb", 0.6947, 0.7277, 0.6767], ["O", 0.3456, 0.8486, 0.9874], ["Y", 0.938, 0.9526, 0.9079], ["O", 0.0027, 0.9882, 0.5264], ["O", 0.741, 0.5263, 0.9312], ["O", 0.0237, 0.9406, 0.8446], ["Y", 0.358, 0.9284, 0.8146], ["O", 0.1035, 0.166, 0.872], ["O", 0.9108, 0.4661, 0.7581], ["Y", 0.3883, 0.3831, 0.5529], ["O", 0.4998, 0.2415, 0.5694], ["O", 0.8319, 0.8443, 0.8723], ["O", 0.2126, 0.7323, 0.5842], ["Y", 0.8668, 0.8433, 0.8076], ["O", 0.6065, 0.1796, 0.4874], ["O", 0.587, 0.5042, 0.5786], ["O", 0.4218, 0.9968, 0.6142], ["O", 0.1592, 0.7358, 0.5086], ["O", 0.6798, 0.7227, 0.9106], ["Y", 0.6976, 0.4808, 0.6367], ["O", 0.9511, 0.7893, 0.9418], ["O", 0.2344, 0.9947, 0.5675], ["Nb", 0.0697, 0.007, 0.7958], ["Y", 0.9573, 0.2677, 0.8956], ["O", 0.5452, 0.5158, 0.8781], ["O", 0.5144, 0.4975, 0.9603], ["O", 0.9049, 0.1345, 0.947], ["O", 0.8701, 0.3065, 0.8345], ["O", 0.8612, 0.1011, 0.8754], ["Y", 0.2389, 0.023, 0.6424], ["Y", 0.4778, 0.1436, 0.8793], ["Y", 0.4846, 0.6606, 0.5999], ["O", 0.8013, 0.6076, 0.6699], ["O", 0.125, 0.6033, 0.9646], ["Y", 0.596, 0.0072, 0.6521], ["O", 0.3856, 0.5411, 0.7121], ["Y", 0.9322, 0.2057, 0.6493], ["O", 0.6346, 0.4656, 0.7991], ["Y", 0.8411, 0.0349, 0.7304], ["O", 0.3202, 0.2698, 0.7648], ["O", 0.9837, 0.6812, 0.5692], ["O", 0.7635, 0.9643, 0.9396], ["Y", 0.079, 0.8448, 0.5637], ["O", 0.9321, 0.3692, 0.9618], ["O", 0.0928, 0.3983, 0.8822], ["O", 0.0196, 0.7518, 0.6836], ["Y", 0.969, 0.2751, 0.7726], ["Y", 0.4073, 0.4012, 0.911], ["Nb", 0.509, 0.3677, 0.7994], ["O", 0.6699, 0.1344, 0.9775], ["Y", 0.421, 0.7236, 0.7063], ["O", 0.7817, 0.2052, 0.7531], ["O", 0.1335, 0.1632, 0.4908], ["O", 0.7036, 0.3155, 0.5475], ["O", 0.2551, 0.4368, 0.9466], ["Y", 0.8543, 0.6749, 0.8985], ["O", 0.1395, 0.1681, 0.6286], ["O", 0.6567, 0.0852, 0.8798], ["Y", 0.7589, 0.1453, 0.8199], ["Nb", 0.9615, 0.8789, 0.6568], ["O", 0.4822, 0.9733, 0.9128], ["O", 0.4496, 0.8104, 0.5619], ["O", 0.5712, 0.4674, 0.5009], ["O", 0.2325, 0.3015, 0.5684], ["O", 0.8016, 0.5295, 0.5809], ["Y", 0.0189, 0.5342, 0.8152], ["O", 0.0813, 0.5112, 0.5169], ["O", 0.2418, 0.75, 0.7079], ["O", 0.9995, 0.2834, 0.7056], ["O", 0.5284, 0.292, 0.7495], ["O", 0.8061, 0.85, 0.6804], ["O", 0.1483, 0.5299, 0.5968], ["O", 0.1223, 0.186, 0.9569], ["Y", 0.9775, 0.4913, 0.5732], ["Y", 0.6711, 0.2513, 0.7038], ["Y", 0.9511, 0.4554, 0.6925], ["O", 0.3727, 0.4675, 0.6181], ["Y", 0.1857, 0.6753, 0.6511], ["O", 0.3589, 0.3634, 0.4852], ["O", 0.5393, 0.9166, 0.8317], ["O", 0.8067, 0.1202, 0.5134], ["Y", 0.3568, 0.8543, 0.9192], ["O", 0.658, 0.6886, 0.7315], ["O", 0.1116, 0.8894, 0.6308], ["Y", 0.1244, 0.1502, 0.5598], ["O", 0.9373, 0.1232, 0.5847], ["O", 0.8319, 0.4212, 0.4958], ["Y", 0.3357, 0.6445, 0.8185], ["O", 0.5656, 0.6031, 0.6609], ["O", 0.4365, 0.0527, 0.7686], ["O", 0.1364, 0.4985, 0.6865], ["O", 0.2941, 0.0858, 0.7007], ["O", 0.6973, 0.0652, 0.5819], ["Nb", 0.6213, 0.1788, 0.5463], ["O", 0.9031, 0.8836, 0.6003], ["O", 0.5072, 0.0374, 0.5327], ["O", 0.2165, 0.981, 0.9373], ["O", 0.19, 0.9053, 0.7828], ["O", 0.9472, 0.6882, 0.785], ["O", 0.0441, 0.6162, 0.8813], ["Y", 0.5995, 0.8453, 0.7747], ["O", 0.1802, 0.609, 0.7843], ["Y", 0.7235, 0.4105, 0.8601], ["O", 0.5222, 0.1346, 0.6908], ["O", 0.5685, 0.3721, 0.6653], ["O", 0.3584, 0.9198, 0.4939], ["O", 0.3396, 0.567, 0.5409], ["Nb", 0.4318, 0.4439, 0.6703], ["O", 0.4805, 0.7156, 0.9398], ["Y", 0.6384, 0.8931, 0.8881], ["O", 0.8354, 0.5504, 0.8444], ["O", 0.7478, 0.1027, 0.6739], ["O", 0.4237, 0.7685, 0.7748], ["Nb", 0.1521, 0.5239, 0.9076], ["Y", 0.2332, 0.2538, 0.8254], ["Nb", 0.8464, 0.0249, 0.5533], ["O", 0.6649, 0.7513, 0.616], ["O", 0.8004, 0.3512, 0.6664], ["O", 0.524, 0.2652, 0.9294], ["Nb", 0.2052, 0.1285, 0.9134], ["O", 0.7159, 0.7445, 0.8074], ["O", 0.3185, 0.229, 0.9133], ["Y", 0.1834, 0.3591, 0.6332], ["Y", 0.7676, 0.5909, 0.7797], ["Nb", 0.6927, 0.4856, 0.5342], ["O", 0.9843, 0.9127, 0.7561], ["O", 0.1197, 0.3808, 0.7928], ["Y", 0.1044, 0.7609, 0.7502], ["O", 0.7215, 0.6431, 0.5171], ["O", 0.7668, 0.2878, 0.9102], ["O", 0.5707, 0.8543, 0.6896], ["O", 0.9288, 0.0949, 0.7887], ["Y", 0.8073, 0.7295, 0.5729], ["Nb", 0.3998, 0.1586, 0.7315], ["O", 0.6137, 0.2683, 0.8331], ["O", 0.4082, 0.3117, 0.8459], ["Nb", 0.7505, 0.1379, 0.9241]]}, "structure_after_r2scan": {"lattice_angstrom": [[12.012, 0.0, 0.0], [0.0, 12.012, 0.0], [0.0, 0.0, 32.451]], "sites_fractional": [["In", 0.0357, 0.044, 0.4642], ["In", 0.2467, 0.2724, 0.4599], ["In", 0.9878, 0.5063, 0.4673], ["In", 0.2668, 0.8002, 0.465], ["In", 0.4902, 0.0142, 0.4673], ["In", 0.7322, 0.2526, 0.4657], ["In", 0.4738, 0.4703, 0.451], ["In", 0.7517, 0.7797, 0.4742], ["P", 0.1132, 0.3897, 0.4173], ["As", 0.3698, 0.1336, 0.4163], ["P", 0.1255, 0.893, 0.4176], ["As", 0.3669, 0.6394, 0.4201], ["P", 0.6273, 0.3724, 0.4111], ["As", 0.8764, 0.1369, 0.4202], ["P", 0.6207, 0.8834, 0.4237], ["As", 0.8723, 0.6467, 0.4223], ["In", 0.0052, 0.2532, 0.3703], ["In", 0.2495, 0.0059, 0.3693], ["In", 0.0077, 0.755, 0.3719], ["In", 0.2447, 0.5068, 0.3712], ["In", 0.5039, 0.2462, 0.3687], ["In", 0.7477, 0.0026, 0.3733], ["In", 0.5073, 0.7522, 0.3725], ["In", 0.7519, 0.5089, 0.3716], ["P", 0.125, 0.125, 0.3239], ["As", 0.375, 0.375, 0.3239], ["P", 0.125, 0.625, 0.3239], ["As", 0.375, 0.875, 0.3239], ["P", 0.625, 0.125, 0.3239], ["As", 0.875, 0.375, 0.3239], ["P", 0.625, 0.625, 0.3239], ["As", 0.875, 0.875, 0.3239], ["In", 0.004, 0.0, 0.2776], ["In", 0.246, 0.25, 0.2776], ["In", 0.004, 0.5, 0.2776], ["In", 0.246, 0.75, 0.2776], ["In", 0.504, 0.0, 0.2776], ["In", 0.746, 0.25, 0.2776], ["In", 0.504, 0.5, 0.2776], ["In", 0.746, 0.75, 0.2776], ["P", 0.125, 0.375, 0.2313], ["As", 0.375, 0.125, 0.2313], ["P", 0.125, 0.875, 0.2313], ["As", 0.375, 0.625, 0.2313], ["P", 0.625, 0.375, 0.2313], ["As", 0.875, 0.125, 0.2313], ["P", 0.625, 0.875, 0.2313], ["As", 0.875, 0.625, 0.2313], ["In", 0.004, 0.25, 0.1851], ["In", 0.246, 0.0, 0.1851], ["In", 0.004, 0.75, 0.1851], ["In", 0.246, 0.5, 0.1851], ["In", 0.504, 0.25, 0.1851], ["In", 0.746, 0.0, 0.1851], ["In", 0.504, 0.75, 0.1851], ["In", 0.746, 0.5, 0.1851], ["P", 0.125, 0.125, 0.1388], ["As", 0.375, 0.375, 0.1388], ["P", 0.125, 0.625, 0.1388], ["As", 0.375, 0.875, 0.1388], ["P", 0.625, 0.125, 0.1388], ["As", 0.875, 0.375, 0.1388], ["P", 0.625, 0.625, 0.1388], ["As", 0.875, 0.875, 0.1388], ["In", 0.0065, 0.9961, 0.0942], ["In", 0.2488, 0.2487, 0.0912], ["In", 0.0007, 0.5012, 0.0911], ["In", 0.2493, 0.7443, 0.0922], ["In", 0.5011, 0.0027, 0.0903], ["In", 0.7484, 0.2468, 0.0909], ["In", 0.5121, 0.4941, 0.0898], ["In", 0.7505, 0.7417, 0.0895], ["P", 0.1141, 0.363, 0.0477], ["As", 0.3786, 0.1318, 0.0395], ["P", 0.1154, 0.8631, 0.0478], ["As", 0.3694, 0.6103, 0.0454], ["P", 0.6401, 0.3746, 0.0403], ["As", 0.8774, 0.1118, 0.0477], ["P", 0.6148, 0.862, 0.0444], ["As", 0.8726, 0.6134, 0.0385], ["In", 0.9892, 0.2421, 0.997], ["In", 0.2438, 0.9834, 0.0057], ["In", 0.0201, 0.7305, 0.9949], ["In", 0.2193, 0.4986, 0.0029], ["In", 0.5317, 0.2425, 0.9927], ["In", 0.7384, 0.9897, 0.0031], ["In", 0.4659, 0.7601, 0.0], ["In", 0.7864, 0.4537, 0.9849], ["O", 0.9556, 0.0375, 0.677], ["O", 0.185, 0.1187, 0.7945], ["O", 0.7419, 0.9893, 0.7843], ["O", 0.3515, 0.6455, 0.6486], ["Nb", 0.2038, 0.6193, 0.5492], ["Nb", 0.5731, 0.6014, 0.924], ["Nb", 0.386, 0.9516, 0.5613], ["Y", 0.225, 0.4664, 0.7429], ["O", 0.8019, 0.8777, 0.5255], ["O", 0.2683, 0.5573, 0.8741], ["O", 0.9993, 0.3836, 0.6217], ["O", 0.3067, 0.0421, 0.8733], ["O", 0.3222, 0.7981, 0.8567], ["O", 0.3817, 0.4754, 0.7992], ["O", 0.2951, 0.3894, 0.6837], ["Nb", 0.6785, 0.7334, 0.6754], ["O", 0.3338, 0.8538, 0.9838], ["Y", 0.9338, 0.9611, 0.9111], ["O", 0.0029, 0.9973, 0.5261], ["O", 0.7334, 0.5322, 0.9302], ["O", 0.0151, 0.9583, 0.8461], ["Y", 0.3394, 0.9398, 0.8135], ["O", 0.1169, 0.1883, 0.8696], ["O", 0.8893, 0.4886, 0.7569], ["Y", 0.4024, 0.3819, 0.5546], ["O", 0.5197, 0.2427, 0.573], ["O", 0.8302, 0.851, 0.875], ["O", 0.2144, 0.7411, 0.5867], ["Y", 0.8619, 0.8565, 0.8099], ["O", 0.5896, 0.1574, 0.4837], ["O", 0.5858, 0.4973, 0.5741], ["O", 0.4067, 0.0045, 0.6167], ["O", 0.1623, 0.7441, 0.511], ["O", 0.6717, 0.7286, 0.9129], ["Y", 0.682, 0.4842, 0.6368], ["O", 0.9438, 0.7985, 0.9456], ["O", 0.2276, 0.9975, 0.5673], ["Nb", 0.0694, 0.0167, 0.7971], ["Y", 0.9607, 0.2725, 0.8981], ["O", 0.5337, 0.5176, 0.8781], ["O", 0.5116, 0.5015, 0.9609], ["O", 0.8967, 0.1397, 0.9501], ["O", 0.8621, 0.3201, 0.837], ["O", 0.8616, 0.1136, 0.8776], ["Y", 0.2266, 0.0285, 0.6443], ["Y", 0.4751, 0.1335, 0.8838], ["Y", 0.4743, 0.6509, 0.5972], ["O", 0.7851, 0.6099, 0.6716], ["O", 0.1202, 0.6082, 0.9659], ["Y", 0.5818, 0.0215, 0.6541], ["O", 0.3783, 0.5647, 0.7225], ["Y", 0.9311, 0.2269, 0.6482], ["O", 0.6279, 0.4784, 0.8008], ["Y", 0.8404, 0.0593, 0.734], ["O", 0.2983, 0.2853, 0.7583], ["O", 0.9809, 0.6906, 0.5739], ["O", 0.7587, 0.9711, 0.9401], ["Y", 0.0766, 0.8492, 0.563], ["O", 0.9288, 0.3779, 0.964], ["O", 0.0787, 0.4159, 0.8824], ["O", 0.0027, 0.7701, 0.6832], ["Y", 0.9382, 0.3112, 0.7716], ["Y", 0.4066, 0.3951, 0.912], ["Nb", 0.5056, 0.376, 0.8044], ["O", 0.6713, 0.1421, 0.9811], ["Y", 0.4061, 0.7438, 0.7078], ["O", 0.7702, 0.2237, 0.7566], ["O", 0.1367, 0.1674, 0.4906], ["O", 0.6938, 0.3147, 0.5275], ["O", 0.254, 0.4457, 0.9444], ["Y", 0.8487, 0.6838, 0.9015], ["O", 0.1352, 0.1791, 0.6278], ["O", 0.6571, 0.0933, 0.8812], ["Y", 0.754, 0.1617, 0.8239], ["Nb", 0.9466, 0.8948, 0.6557], ["O", 0.4936, 0.9754, 0.9212], ["O", 0.4358, 0.8123, 0.5687], ["O", 0.5991, 0.5063, 0.4918], ["O", 0.2401, 0.3001, 0.5658], ["O", 0.7954, 0.538, 0.584], ["Y", 0.0104, 0.5555, 0.817], ["O", 0.0961, 0.5252, 0.5173], ["O", 0.2334, 0.7877, 0.7007], ["O", 0.9823, 0.3062, 0.7054], ["O", 0.5173, 0.2915, 0.7569], ["O", 0.7913, 0.8521, 0.6718], ["O", 0.1514, 0.5366, 0.5967], ["O", 0.1058, 0.2055, 0.951], ["Y", 0.9722, 0.5037, 0.5707], ["Y", 0.6534, 0.2634, 0.7064], ["Y", 0.9348, 0.4796, 0.6908], ["O", 0.3825, 0.4561, 0.6148], ["Y", 0.1663, 0.6859, 0.6512], ["O", 0.3734, 0.3668, 0.4864], ["O", 0.5246, 0.9409, 0.8354], ["O", 0.79, 0.1166, 0.5132], ["Y", 0.3454, 0.8799, 0.9155], ["O", 0.6515, 0.7115, 0.7322], ["O", 0.0963, 0.9007, 0.6292], ["Y", 0.1213, 0.1542, 0.5592], ["O", 0.934, 0.1354, 0.5827], ["O", 0.8635, 0.4577, 0.5108], ["Y", 0.3297, 0.6536, 0.8172], ["O", 0.5532, 0.612, 0.6622], ["O", 0.4263, 0.0617, 0.7696], ["O", 0.1077, 0.5445, 0.693], ["O", 0.2794, 0.0946, 0.7016], ["O", 0.6976, 0.0689, 0.5829], ["Nb", 0.6204, 0.1658, 0.5436], ["O", 0.894, 0.9001, 0.5977], ["O", 0.5044, 0.0369, 0.537], ["O", 0.1889, 0.9909, 0.9426], ["O", 0.1746, 0.8957, 0.7853], ["O", 0.9387, 0.7039, 0.7856], ["O", 0.0381, 0.6339, 0.8827], ["Y", 0.5904, 0.8717, 0.7791], ["O", 0.1719, 0.6252, 0.7836], ["Y", 0.7227, 0.4242, 0.8633], ["O", 0.5021, 0.1533, 0.691], ["O", 0.5475, 0.4003, 0.6757], ["O", 0.3605, 0.9186, 0.4962], ["O", 0.35, 0.5747, 0.5429], ["Nb", 0.4166, 0.4881, 0.672], ["O", 0.466, 0.7185, 0.9369], ["Y", 0.6375, 0.899, 0.8891], ["O", 0.83, 0.5678, 0.8452], ["O", 0.7249, 0.1067, 0.6814], ["O", 0.4173, 0.7883, 0.7745], ["Nb", 0.1462, 0.5373, 0.9072], ["Y", 0.2228, 0.281, 0.8209], ["Nb", 0.8484, 0.0275, 0.5533], ["O", 0.6504, 0.7405, 0.6136], ["O", 0.784, 0.3532, 0.6637], ["O", 0.5308, 0.2653, 0.9303], ["Nb", 0.204, 0.1335, 0.9135], ["O", 0.7032, 0.7664, 0.8105], ["O", 0.3262, 0.2195, 0.9232], ["Y", 0.1895, 0.3662, 0.6274], ["Y", 0.7537, 0.6091, 0.7811], ["Nb", 0.7059, 0.4951, 0.5316], ["O", 0.9738, 0.9273, 0.7574], ["O", 0.1013, 0.396, 0.7915], ["Y", 0.0911, 0.7701, 0.7476], ["O", 0.7315, 0.6573, 0.5198], ["O", 0.7663, 0.2986, 0.9134], ["O", 0.5528, 0.8609, 0.6847], ["O", 0.9527, 0.1282, 0.7847], ["Y", 0.8012, 0.7379, 0.5756], ["Nb", 0.384, 0.1684, 0.7329], ["O", 0.6124, 0.2843, 0.8384], ["O", 0.3983, 0.3011, 0.8484], ["Nb", 0.7464, 0.1494, 0.9265]]}, "definitions": "The barrier for holes is the channel's valence edge less the insulator's, and that for electrons is the insulator's conduction edge less the channel's. By our own rule, the glass's valence edge passes over one filled level for every 20 anions, which in oxides usually puts it 0.2 to 0.7 eV under the highest, and with nitrogen can put it further. Its conduction edge passes over up to as many empty levels that are spread over fewer than ten atoms.", "run_times": ["r²SCAN and HSE06 on the channel's crystal in our DFT code (8 atoms): 118 s on 16 vCPUs (AMD EPYC).", "melt, quench and vibrations of the glass with PET-MAD, 6 runs (101 atoms): 1,978 to 2,831 s each on 4 vCPUs (AMD EPYC).", "r²SCAN relaxation of the glass in our DFT code, 6 runs (101 atoms): 98 to 548 s each on 16 vCPUs (AMD EPYC, Intel Xeon).", "levels of the glass in our DFT code, once with HSE06 and twice with dielectric-dependent PBE0, 6 runs (101 atoms): 215 to 420 s each on 16 vCPUs (AMD EPYC, Intel Xeon).", "melt and quench of the insulator on the channel with PET-MAD, 10 runs (240 atoms): 745 to 1,573 s each on 16 vCPUs (AMD EPYC, Intel Xeon).", "r²SCAN relaxation of the stack in our DFT code, 10 runs (240 atoms): 264 to 1,631 s each on 16 vCPUs (AMD EPYC, Intel Xeon)."]}